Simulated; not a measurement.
{"formula": "Ba3In2Sb4", "space_group": "Pnnm", "property": "effective masses", "method": {"name": "r²SCAN+rVV10 without spin–orbit coupling or phonons, as the bare bands' conductivity masses, averaged over each edge's carriers at 300 K", "program": "The DFT code and BoltzTraP2 26.3.1"}, "notes": ["A carrier's mass is the harmonic mean over directions.", "The distance to the next band is the least at one k-point, among the states within 0.1 eV of the edge.", "A density-of-states mass gives the effective density of states at 300 K, and can lie under the conductivity mass where a band isn't parabolic.", "Spin–orbit coupling on its heavy atoms can change the masses markedly.", "The remaining notes are on the crystal's structure and ground state.", "The ground state's two gaps alone don't show whether spin–orbit coupling has inverted the bands.", "With spin–orbit coupling a gap in r²SCAN+rVV10 is usually too narrow, unless the bands are inverted, so it needn't be nearer the real one than the gap without."], "caution": "Some of these results are doubtful; see the notes after them.", "structure": {"cell": {"a": 7.653, "b": 18.324, "c": 4.843}, "sites": [["Ba", "2a", 0, 0, 0], ["Ba", "4g", 0.3007, 0.1989, 0], ["In", "4g", 0.1402, 0.4138, 0], ["Sb", "4g", 0.2292, 0.5666, 0], ["Sb", "4g", 0.2367, 0.8352, 0]], "relaxed_in": "r²SCAN+rVV10", "starting_structure": "a calculated one from the Alexandria database"}, "values": {"electron_mass_mₑ": 0.13, "electron_masses_by_direction_mₑ": {"along c": 0.098, "along a": 0.14, "along b": 0.18}, "electron_density_of_states_mass_mₑ": 0.11, "effective_density_of_conduction_states_at_300_K_per_cm3": 9.2e+17, "conduction_bottom_at": "Γ", "distance_to_the_next_conduction_band_eV": 0.12, "hole_mass_mₑ": 0.33, "hole_masses_by_direction_mₑ": {"along c": 0.16, "along b": 0.42, "along a": 2.2}, "hole_density_of_states_mass_mₑ": 0.56, "effective_density_of_valence_states_at_300_K_per_cm3": 1.1e+19, "valence_top_at": "Γ", "distance_to_the_next_valence_band_eV": 0.02}, "ground_state": {"method": "r²SCAN+rVV10", "program": "dft", "energy_above_hull_meV_per_atom": 11, "magnetic_order": "none"}, "notes_on_the_results": {"notes": ["Spin–orbit coupling may invert these bands, which would make these masses false.", "The remaining notes are on the crystal's structure and ground state.", "In r²SCAN+rVV10, a gap as narrow as this crystal's is often half the real one, or less."], "on_the_method": {"known_error": "Spin–orbit coupling takes much of this crystal's gap, so these masses can be far off, which our tests don't cover."}}, "run_times": {"this_property": ["r²SCAN+rVV10 single point with band energies, 6 runs (18 atoms, 32 k-points): from 15 s (bands at 24 k-points) to 89 s (bands at 320 k-points) on 16 vCPUs (AMD EPYC), summing to 5.1 min.", "BoltzTraP2, band interpolation and Boltzmann transport (18 atoms, 6 bands, 475 irreducible k-points): 9 s on 4 vCPUs (AMD EPYC).", "Together these used 82 vCPU-minutes."]}}